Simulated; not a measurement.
{"formula": "Ca2MgSi2O7", "space_group": "P-42_1m", "property": "relaxed structure and ground state", "method": {"name": "r²SCAN", "program": "VASP 6.6.1", "in_general": "The crystal is relaxed with density functional theory in VASP, a plane-wave PAW code, using r²SCAN, a meta-GGA functional, with spin. DFT starts from a learned potential's guess (PET-MAD or PET-OMat) where that lies near the starting structure, and from the starting structure too where the guess goes far. A few collinear magnetic orders are tried wherever a moment survives, and the relaxation keeps the starting symmetry unless such an order lowers it. All this is at 0 K, for perfectly ordered crystals, without zero-point energy, spin–orbit coupling, a Hubbard U or long-range dispersion forces. VASP gives the energies, forces and stresses, and our own optimiser moves the atoms and the cell, with the stress corrected for the finite cutoff."}, "structure": {"cell": {"a": 7.818, "c": 4.983}, "sites": [["Ca", "4e", 0.1683, 0.6683, 0.4955], ["Mg", "2a", 0, 0, 0], ["Si", "4e", 0.3591, 0.8591, 0.0689], ["O", "2c", 0, 0.5, 0.8136], ["O", "4e", 0.3583, 0.8583, 0.7476], ["O", "8f", 0.0819, 0.1845, 0.7813]], "relaxed_in": "r²SCAN", "starting_structure": "a calculated one from the Materials Project", "before_relaxation": {"space_group": "P-42_1m", "cell": {"a": 7.908, "c": 5.053}, "sites": [["Ca", "4e", 0.1699, 0.6699, 0.4973], ["Mg", "2a", 0, 0, 0], ["Si", "4e", 0.3591, 0.8591, 0.0693], ["O", "2c", 0, 0.5, 0.8135], ["O", "4e", 0.3573, 0.8573, 0.7495], ["O", "8f", 0.082, 0.1848, 0.7809]]}}, "values": {"volume_Å3_per_atom": 12.69, "density_g_per_cm3": 2.97, "formation_energy_eV_per_atom": -3.226, "cohesive_energy_eV_per_atom": 6.13, "band_gap_eV": 5.23, "least_direct_gap_eV": 5.71, "magnetic_order": "none"}, "notes_on_the_results": {"notes": ["Relaxed Ca₂MgSi₂O₇: space group P-42_1m, 24 atoms in the primitive cell, 12.69 Å³ per atom, 2.97 g/cm³", "Neighbours: Ca has 8 O at 2.39 to 2.72 Å. Mg has 4 O at 1.92 Å [MgO₄ tetrahedron]. Si has 4 O (1 at 1.60, 2 at 1.62 and 1 at 1.66 Å) [SiO₄ tetrahedron, angles 102 to 117°]. O1 has 2 Si at 1.66 Å (139° apart) and 2 Ca at 2.44 Å. O2 has 1 Si at 1.60 Å and 3 Ca (1 at 2.45 and 2 at 2.72 Å). O3 has 1 Si at 1.62 Å, 1 Mg at 1.92 Å and 2 Ca at 2.39 and 2.68 Å. The shortest Ca–Si distance is 3.00 Å, Mg–Si 3.04 Å, Si–Si 3.12 Å, Ca–Ca 3.72 Å and Ca–Mg 3.81 Å.", "Formation energy: −3.226 eV per atom, from fcc Ca (space group Fm-3m), hcp Mg (space group P6_3/mmc), Si (space group Fd-3m) and O₂ molecules.", "Magnetism: no moments survive from a start with parallel spins.", "Band gap (r²SCAN): 5.23 eV, indirect, from Z to Γ. The least direct gap is 5.71 eV, at Γ."]}, "run_times": {"this_calculation": ["The learned potential PET-MAD, first guess at the structure, which DFT may not use (24 atoms): 12 s on 4 vCPUs (Intel Xeon).", "VASP, r²SCAN single point, 2 runs (24 atoms): 4.0 min (16 k-points, spin-polarised, light settings) and 5.0 min (72 k-points) on 4 vCPUs (Intel Xeon).", "The learned potential PET-OMat, finite-difference Hessian to precondition DFT's relaxation (24 atoms): 19 s on 4 vCPUs (Intel Xeon).", "VASP, r²SCAN relaxation (24 atoms, 16 k-points, 2 steps): 3.0 min on 16 vCPUs (AMD EPYC).", "VASP, r²SCAN single point with band energies (24 atoms, 45 k-points, bands at 56 k-points): 5.6 min on 16 vCPUs (AMD EPYC).", "Together these used 2.9 vCPU-hours."]}}